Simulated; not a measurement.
{"formula": "Mg4ZnGa2", "space_group": "Cmcm", "property": "optical response and colour of a metal", "method": {"name": "r²SCAN", "program": "dft", "known_error": "In our tests on 21 metals, its reflectance near 633 nm missed the measured one by 4 percentage points in the median, but by 19 to 28 in copper, TiN and AuAl₂, and in an earlier test by 38 in VN."}, "notes": ["The spectrum is that of independent particles, without local fields or spin–orbit coupling. The free electrons' damping isn't calculated, but taken as 0.1 eV. The transitions between bands are smeared by 0.1 eV, and their lifetimes, which would smooth peaks and dips, are left out.", "A reflectance is a flat surface's at normal incidence, and the colour is that of its mirror reflection in daylight. They and ε are means over polarisations. The film is free-standing and has that mean ε, and the sunlight is AM1.5G. The sphere is far smaller than the wavelength, and a value for a range is a mean over photon energy.", "The lowest plasmon is taken as the first energy at which ε₁ rises through zero with an ε₂ under 2, or under 5 if that zero is sharp. The strongest peak of energy loss can lie far higher. Over 8 eV ε₁ often grazes zero, so the plasmon can be many eV wide, and another zero could have counted. Its energy hasn't been tested against measurement."], "structure": {"cell": {"a": 4.345, "b": 8.813, "c": 14.307}, "sites": [["Mg", "4a", 0, 0, 0], ["Mg", "4c", 0, 0.3152, 0.25], ["Mg", "8f", 0, 0.3754, 0.6415], ["Zn", "4c", 0, 0.0001, 0.25], ["Ga", "8f", 0, 0.3042, 0.0549]], "relaxed_in": "r²SCAN", "starting_structure": "a calculated one from the Alexandria database"}, "values": {"unscreened_plasma_energy_of_free_electrons_eV": 5.5, "least_unscreened_plasma_energy_over_polarisations_eV": 5.1, "polarisation_of_plasmon_and_onset": "along a", "lowest_plasmon_eV": 12.57, "interband_onset_eV": null, "reflectance_percent": {"450 nm": 79, "550 nm": 80, "633 nm": 78, "650 nm": 77}, "permittivity_at_633_nm": {"ε1": -27, "ε2": 31}, "interband_ε2": {"0.5 eV": 153, "0.75 eV": 92, "1 eV": 71, "1.25 eV": 53, "1.5 eV": 41, "2 eV": 28, "3 eV": 9.5, "5 eV": 1.7}, "plasmonic_quality_−ε1/ε2_at_633_nm": 0.88, "colour_CIELAB": {"L*": 91, "a*": -1, "b*": 0, "C*": 1}, "sunlight_absorbed_by_an_opaque_piece_percent": 21, "daylight_through_a_10_nm_film_percent": 13, "width_of_hyperbolic_range_eV": 0.0, "absorption_of_a_small_sphere_in_water_um2_per_um3": {"400 to 700 nm": 7.4, "700 to 1350 nm": 2.3}, "mean_interband_ε2_from_800_to_2500_nm": 75}, "ground_state": {"method": "r²SCAN", "program": "dft", "energy_above_hull_meV_per_atom": 98, "magnetic_order": "none"}, "notes_on_the_results": {"notes": ["The free electrons' plasma energy is 5.50 eV (5.8 along a, 5.1 along b and 5.6 along c). The plasmon is given for light polarised along a, where the crystal conducts best. With the transitions between bands, the lowest plasmon lies at 12.57 eV, where that polarisation's ε₁ rises through zero and ε₂, with the free electrons' part, is 0.15.", "For light polarised along a, the ε₂ of the transitions between bands is already over 1 at 0.3 eV, the lowest energy that is looked at, so no onset is given. A clear window, in which it stays under 1 just above the plasmon, is looked for only where the plasmon lies under 5 eV.", "At 633 nm, depending on the polarisation, it reflects 75% along a, 80% along b and 79% along c, a contrast of 6 points by the unrounded values.", "The absorption of a small sphere of it in water has no strong, clear peak between 0.5 and 5 eV, but rises to 110 μm² per μm³ by 5 eV. The sphere's plasmon needs ε₁ near −3.5 and a small ε₂."]}, "run_times": {"this_property": ["r²SCAN single point with independent-particle optics (14 atoms, 240 k-points, 161 bands, k·p interpolation between the k-points): 4.5 min on 4 vCPUs (Intel Xeon)."]}}